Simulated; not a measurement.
{"formula": "Sc5MgCu4", "space_group": "P4/mmm", "property": "optical response and colour of a metal", "method": {"name": "r²SCAN", "program": "dft", "known_error": "In our tests on 21 metals, its reflectance near 633 nm missed the measured one by 4 percentage points in the median, but by 19 to 28 in copper, TiN and AuAl₂, and in an earlier test by 38 in VN."}, "notes": ["The spectrum is that of independent particles, without local fields or spin–orbit coupling. The free electrons' damping isn't calculated, but taken as 0.1 eV. The transitions between bands are smeared by 0.1 eV, and their lifetimes, which would smooth peaks and dips, are left out.", "A reflectance is a flat surface's at normal incidence, and the colour is that of its mirror reflection in daylight. They and ε are means over polarisations. The film is free-standing and has that mean ε, and the sunlight is AM1.5G. The sphere is far smaller than the wavelength, and a value for a range is a mean over photon energy. The dip is the lowest clear local minimum from 390 to 750 nm, and its place is only rough.", "r²SCAN puts the filled d bands of Cu too high, so any transitions from them begin too low, in a true metal by some tenths of an eV.", "The lowest plasmon is taken as the first energy at which ε₁ rises through zero with an ε₂ under 2, or under 5 if that zero is sharp. The strongest peak of energy loss can lie far higher. Over 8 eV ε₁ often grazes zero, so the plasmon can be many eV wide, and another zero could have counted. Its energy hasn't been tested against measurement."], "values": {"unscreened_plasma_energy_of_free_electrons_eV": 4.5, "least_unscreened_plasma_energy_over_polarisations_eV": 3.8, "polarisation_of_plasmon_and_onset": "across c", "lowest_plasmon_eV": 12.84, "interband_onset_eV": null, "reflectance_percent": {"450 nm": 32, "550 nm": 49, "633 nm": 53, "650 nm": 54}, "permittivity_at_633_nm": {"ε1": -4.3, "ε2": 9.9}, "dip_in_reflectance": {"wavelength_nm": 440, "reflectance_percent": 31}, "interband_ε2": {"0.5 eV": 66, "0.75 eV": 35, "1 eV": 20, "1.25 eV": 14, "1.5 eV": 13, "2 eV": 9.5, "3 eV": 7.5, "5 eV": 7.1}, "plasmonic_quality_−ε1/ε2_at_633_nm": 0.43, "colour_CIELAB": {"L*": 75, "a*": -2, "b*": 18, "C*": 18}, "sunlight_absorbed_by_an_opaque_piece_percent": 41, "daylight_through_a_10_nm_film_percent": 44, "width_of_hyperbolic_range_eV": 0.0, "absorption_of_a_small_sphere_in_water_um2_per_um3": {"400 to 700 nm": 28, "700 to 1350 nm": 7.9}, "mean_interband_ε2_from_800_to_2500_nm": 25}, "structure": {"cell": {"a": 3.238, "c": 17.45}, "sites": [["Sc", "1a", 0, 0, 0], ["Sc", "2g", 0, 0, 0.1854], ["Sc", "2g", 0, 0, 0.3687], ["Mg", "1d", 0.5, 0.5, 0.5], ["Cu", "2h", 0.5, 0.5, 0.0921], ["Cu", "2h", 0.5, 0.5, 0.2799]], "relaxed_in": "r²SCAN", "starting_structure": "a calculated one from the Alexandria database"}, "ground_state": {"method": "r²SCAN", "program": "dft", "energy_above_hull_meV_per_atom": 4, "magnetic_order": "none"}, "notes_on_the_results": {"notes": ["The free electrons' plasma energy is 4.50 eV (4.8 across c and 3.8 along c). The plasmon is given for light polarised across c, where the crystal conducts best. That polarisation's ε₁ first rises through zero at 2.66 eV, but with an ε₂ of 6.8 that is too damped to count as a plasmon. The lowest zero that is sharp, or has little loss, is the plasmon at 12.84 eV.", "Up to 8 eV, the mean ε₂ of the transitions between bands has local peaks of 9.0 at 3.7 eV and 10 at 5.4 eV. For light polarised across c, the ε₂ of the transitions between bands is already over 1 at 0.3 eV, the lowest energy that is looked at, so no onset is given. A clear window, in which it stays under 1 just above the plasmon, is looked for only where the plasmon lies under 5 eV.", "At 633 nm, depending on the polarisation, it reflects 51% across c and 57% along c, a contrast of 6 points.", "Between 0.5 and 5 eV, a small sphere of it in water absorbs with its most prominent peak at 4.80 eV, where its cross-section for each volume is 56 μm² per μm³ and ε is 0.35 + 6.8i for the polarisation that absorbs most. The sphere's plasmon needs ε₁ near −3.5 and a small ε₂.", "From 3.95 eV to 4.10 eV, ε₁ is negative for one polarisation and positive for another. But to count as hyperbolic it has to be larger in size than ε₂ in both, and no such range is 0.05 eV wide. Within that stretch it comes nearest at 4.04 eV, where ε is 0.88 + 7.9i across c and −0.15 + 7.9i along c."]}, "run_times": {"this_property": ["r²SCAN single point with independent-particle optics (10 atoms, 507 k-points, 153 bands, k·p interpolation between the k-points): 1.8 min on 4 vCPUs (AMD EPYC)."]}}